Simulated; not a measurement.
{"formula": "AlVO4", "space_group": "C2/m", "property": "orbital make-up of the electronic states", "method": {"name": "r²SCAN, with Löwdin's projections of the states", "program": "our DFT code", "known_error": "In our tests on 61 crystals, our DFT code and VASP agreed within 0.05 eV on a centre and 1 point on a share nine times in ten, but another choice of orbitals often changes a share by 10 to 60% of itself, and typically moves a centre by 0.1 eV, or by 0.3 for an early metal's d and 0.7 for a metal's p."}, "notes": ["Our DFT code projects the states on free atoms' orbitals, made orthogonal by Löwdin's method, and our own script averages over energy, so counts and shares are approximate.", "A shell's centre is the mean energy of the middle 80% of its filled states, over all its element's atoms, and its marks are the means around their 10% and 90% points. Its count includes its share of the bonds, so a formally empty shell has one too.", "What a shell has below the lowest energy that is counted, as in the 2s bands of N, O and F, is left out, so its count can be short.", "Energies are from the valence-band top, and states are counted down to −12 eV. A shell may have gaps between its marks, so its centre is a mean and needn't be a level. Weight in a distant band can pull a mark far out, and the centre too.", "The shares of the highest filled and the lowest empty state are means over any states that are degenerate with them. Those within 0.3 eV can differ, since a flatter band nearby can outweigh that state.", "The rest of the states lies in shells that aren't named, such as most elements' outer s, or in no orbital, as between the atoms. Most metals' empty p shells aren't projected on, so their neighbours' counts and shares take in part of that weight.", "The remaining notes are on the crystal's structure and ground state.", "In our tests on thirteen oxides of pentavalent V, the gap in r²SCAN was from 13% narrower than the measured one to 30% wider, and more often wider."], "caution": "The crystal's structure or ground state is in some doubt; see the notes after the results.", "values": {"filled_shells": {"Al 3p": {"electrons_per_atom": 0.6, "centre_eV": -3.96, "lower_mark_eV": -5.3, "upper_mark_eV": -1.6}, "V 3d": {"electrons_per_atom": 2.9, "centre_eV": -3.46, "lower_mark_eV": -5.2, "upper_mark_eV": -1.6}, "O 2p": {"electrons_per_atom": 4.9, "centre_eV": -2.52, "lower_mark_eV": -5.0, "upper_mark_eV": -0.5}}, "shares_within_0.3_eV_of_the_valence_band_top_percent": {"O 2p": 97, "V 3d": 1, "the rest": 1}, "shares_within_0.3_eV_of_the_conduction_band_bottom_percent": {"V 3d": 76, "O 2p": 19, "Al 3p": 1, "the rest": 3}, "shares_of_the_highest_filled_state_percent": {"O 2p": 98, "V 3d": 1, "the rest": 1}, "shares_of_the_lowest_empty_state_percent": {"V 3d": 80, "O 2p": 15, "Al 3p": 1, "the rest": 5}}, "structure": {"cell": {"a": 11.665, "b": 3.601, "c": 6.372, "beta": 107.87}, "sites": [["Al", "4i", 0.2053, 0, 0.3179], ["V", "4i", 0.1012, 0, 0.7386], ["O", "4i", 0.0515, 0, 0.3465], ["O", "4i", 0.1405, 0, 0.0088], ["O", "4i", 0.2616, 0, 0.6476], ["O", "4i", 0.3667, 0, 0.3027]], "relaxed_in": "r²SCAN", "starting_structure": "a calculated one from the Alexandria database"}, "ground_state": {"method": "r²SCAN", "program": "our DFT code", "energy_above_hull_meV_per_atom": 11, "magnetic_order": "none"}, "notes_on_the_results": {"notes": ["The remaining notes are on the crystal's structure and ground state.", "The crystal lies 11 meV per atom above another structure of this formula, one from the Materials Project in space group P-1."]}, "run_times": {"this_property": ["Our DFT code, r²SCAN single point with density of states (12 atoms, 256 k-points, 2,304-point k-mesh for the density of states): 23 s on 16 vCPUs (AMD EPYC)."]}}